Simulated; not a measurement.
{"formula": "Hg5Se4S", "space_group": "R3m", "property": "vacancy", "of": {"defect": "Se vacancy", "site": ["Se", "3a", 0, 0, 0.1475], "ends_as": "Hg on Se's site beside a vacancy of Hg", "charge": 0}, "method": {"name": "r²SCAN+rVV10 supercell, relaxed in a fixed cell", "program": "dft", "known_error": "In 25 pure metals the vacancy's energy was 0.3 eV from the measured one on average and up to 1.1 eV off; no alloy or metallic compound was checked, and of magnetic compounds only two oxides, whose O vacancies were 0.3 and 0.9 eV too high."}, "notes": ["It is in a supercell of 70 atoms that repeats every 11.4 Å.", "Its cell was run without spin, so no moment was looked for.", "In the compound the chemical potential of Se is at most its element's, and wherever it is lower, the vacancy costs less by as much.", "An element's sites are numbered in the order in which the structure lists them.", "The values leave out spin–orbit coupling."], "caution": "The crystal's structure or ground state is in some doubt; see the notes after the results.", "structure": {"cell": {"a": 4.307, "c": 52.844}, "sites": [["Hg", "3a", 0, 0, 0], ["Hg", "3a", 0, 0, 0.1977], ["Hg", "3a", 0, 0, 0.3956], ["Hg", "3a", 0, 0, 0.5987], ["Hg", "3a", 0, 0, 0.7966], ["Se", "3a", 0, 0, 0.1475], ["Se", "3a", 0, 0, 0.5485], ["Se", "3a", 0, 0, 0.7464], ["Se", "3a", 0, 0, 0.9495], ["S", "3a", 0, 0, 0.3473]], "relaxed_in": "r²SCAN+rVV10", "starting_structure": "a calculated one from the Alexandria database"}, "values": {"formation_energy_with_its_atom_put_in_its_element_eV": 1.36, "the_same_with_no_atom_moved_eV": 2.84, "element_as": "trigonal Se (space group P3_121)", "change_of_net_moment_muB": null}, "ground_state": {"method": "r²SCAN+rVV10", "program": "dft", "energy_above_hull_meV_per_atom": 32, "magnetic_order": "none"}, "notes_on_the_results": {"notes": ["Of the sites that DFT relaxed, the cheapest is Se1.", "Relaxing moves the nearest atoms: 4 Hg by between 2.34 Å inwards and 0.51 Å outwards. One Hg atom moves into the empty site and leaves its own, so the defect is an antisite beside a vacancy of Hg. The distances that shorten by 0.4 Å or more, to under 3.6 Å, are 3 Hg–Hg from 4.32 to 3.24 Å.", "A learned potential (PET-OMat) gave DFT its first guesses. It also pushed the atoms around this vacancy to look for other minima, and the lowest that it reached in that way led DFT to the form that counts. Such a search can miss a still lower one. Also relaxed: Se2 from a pushed guess, 0.01 eV higher (its largest move is Hg's 2.37 Å and its shortest new contact is Hg–Hg at 3.20 Å); Se3 from a pushed guess, 0.03 eV higher (its largest move is Hg's 2.27 Å and its shortest new contact is Hg–Hg at 3.20 Å); Se4 from a pushed guess, 0.03 eV higher (its largest move is Hg's 2.27 Å and its shortest new contact is Hg–Hg at 3.20 Å); Se1 from the undistorted crystal, 0.07 eV higher; Se2 from the undistorted crystal, 0.07 eV higher; Se3 from its first guess, 0.08 eV higher; Se1 from its first guess, 0.22 eV higher; Se2 from its first guess, 0.22 eV higher; Se4 from the undistorted crystal, 0.25 eV higher; Se4 from its first guess, 1.00 eV higher. Part of that comparison is only on the relaxation's coarser k-points.", "The remaining notes are on the crystal's structure and ground state.", "The ground state's bands, in r²SCAN+rVV10, touch or overlap only slightly, and that functional can close a real gap."]}, "run_times": {"this_property": ["The learned potential PET-OMat, relaxations of a supercell with a vacancy (69 atoms, 4 defect positions): 1.9 min on 16 vCPUs (AMD EPYC).", "r²SCAN+rVV10 relaxation in a fixed cell, 13 runs (12 k-points): from 2.1 min (69 atoms, 10 steps) to 13 min (69 atoms, 19 steps) on 16 vCPUs, summing to 79 min.", "r²SCAN+rVV10 single point, 2 runs (10 atoms): 36 s (84 k-points) and 4.3 min (525 k-points) on 4 vCPUs (Intel Xeon 6975P-C).", "r²SCAN+rVV10 single point, 11 runs (69 atoms): from 43 s (12 k-points) to 12 min (75 k-points) on 16 vCPUs, summing to 54 min.", "Together these used 36 vCPU-hours.", "Its runs, timed or not, include those on the perfect crystal, but not any shared ones behind its element's energy."]}}